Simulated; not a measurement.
{"formula": "Sb", "space_group": "R-3m", "property": "sound speeds, the Debye temperature, and rough estimates of the thermal conductivity", "method": {"name": "Christoffel's equation for sound, starting from the crystal as relaxed in vdW-DF-cx", "program": "VASP 6.6.1", "run_in": "vdW-DF-cx", "by_quantity": ["Debye temperature, longitudinal speed of sound, transverse speed of sound: vdW-DF-cx, from the elastic constants"], "in_general": "The elastic constants, from strained cells in the ground state's own method, give the speeds and the Debye temperature. Cahill's model gives the conductivity of a glass, and Slack's formula a rough one for the crystal, with no scattering calculated and the anharmonicity guessed from Poisson's ratio. In our test on 51 measured crystals, with r²SCAN's elastic constants, Slack's was typically off by a factor of 2.6, either way. The ground state's own program gives the stresses. Our own scripts fit the elastic constants to them, and apply the published formulas."}, "structure": {"cell": {"a": 4.336, "c": 11.153}, "sites": [["Sb", "6c", 0, 0, 0.2348]], "relaxed_in": "vdW-DF-cx", "starting_structure": "a measured one from the Crystallography Open Database"}, "values": {"longitudinal_sound_speed_of_a_polycrystal_in_km/s": 3.53, "shear_sound_speed_of_a_polycrystal_in_km/s": 2.12, "Debye_mean_of_the_sound_speeds_in_km/s": 2.22, "highest_sound_speed_in_any_direction_in_km/s": 4.47, "lowest_sound_speed_in_any_direction_in_km/s": 1.55, "acoustic_impedance_of_a_polycrystal_in_MRayl": 23.6, "Debye_temperature_from_the_elastic_constants_in_K": 212, "least_lattice_thermal_conductivity_at_300_K_by_Cahill's_model_in_W/(m_K)": 0.43, "lattice_thermal_conductivity_at_300_K_by_Slack's_formula_in_W/(m_K)": 13.5}, "notes_on_the_results": {"notes": ["Sound, from the elastic constants by VASP's vdW-DF-cx: in a polycrystal 3.53 km/s lengthwise and 2.12 in shear, from a bulk modulus of 43.3 GPa, a shear modulus of 30.0 GPa and a density of 6.68 g/cm³. Its acoustic impedance is 23.6 MRayl.", "The three waves' speeds in km/s are 3.91, 3.11 and 1.55 along a; 2.76, 2.50 and 2.50 along c. Over all directions they range from 1.55 to 4.47.", "Debye temperature: 212 K, from a mean speed of 2.22 km/s, which is over the single crystal's directions and weights the slowest waves most.", "Cahill's model gives 0.43 W/(m K) at 300 K for the conductivity that its lattice would have as a glass, which is roughly the least that it could have.", "Slack's formula gives 13 W/(m K) at 300 K, for 2 atoms in the primitive cell and a Grüneisen parameter of 1.36, which is only guessed from Poisson's ratio, 0.22. No scattering of phonons was calculated."]}, "run_times": {"this_calculation": ["The learned potential PET-OMat, finite-difference Hessian to precondition DFT's relaxation, 4 runs (2 atoms): 8 to 9 s each on 4 vCPUs (Intel Xeon), summing to 33 s.", "VASP, vdW-DF-cx relaxation in a fixed cell for the elastic constants, 4 runs (2 atoms, 19×19×19 k-mesh, 3 steps): 8.1 to 13 min each on 16 vCPUs, summing to 39 min.", "Together these used 10 vCPU-hours."]}}